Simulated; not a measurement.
{"formula": "Y3Fe5O12", "space_group": "Ia-3d", "property": "a calculation that gave no result", "of": "the electronic and static permittivities, Born charges and optical vibrations at Γ", "method": {"name": "the dielectric response, starting from the crystal as relaxed in B3LYP", "program": "our DFT code", "in_general": "Perturbation theory gives the electronic permittivity and, except in most magnets, the Born charges. Where it can't take the ground state's functional, another stands in. Harmonic vibrations give the ions' part. Against measurements, r²SCAN's electronic permittivity was typically 5% off (HSE06's 2%), at worst 31% high or 66% low, and the top frequency 3%. Across 120 crystals, r²SCAN's static permittivity was typically 4% off below 20, and 21% above. Our DFT code gives the electrons' response and force constants. A repeat uses VASP. Our own scripts take slopes where runs give only forces or Berry phases, impose symmetry and sum rules, find the modes, and apply Gonze and Lee's formulas."}, "notes": ["Its times may leave out other runs that it had begun."], "structure": {"cell": {"a": 12.469}, "sites": [["Y", "24c", 0.125, 0, 0.25], ["Fe", "16a", 0, 0, 0], ["Fe", "24d", 0.375, 0, 0.25], ["O", "96h", 0.0268, 0.0558, 0.651]], "relaxed_in": "B3LYP", "starting_structure": "a measured one from the Crystallography Open Database"}, "notes_on_the_results": {"notes": ["It was stopped before it finished."]}, "run_times": {"this_calculation": ["Our DFT code, B3LYP DFPT Γ-point phonons with their ground state, unfinished (80 atoms, 2×2×2 k-mesh, spin-polarised): 10 h on 32 vCPUs (AMD EPYC)."]}}